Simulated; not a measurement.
{"formula": "Y2IrPtGa4", "space_group": "Amm2", "property": "Bader charges", "method": {"name": "r²SCAN, with Bader's analysis of the density", "program": "our DFT code", "known_error": "In our tests on over 100 crystals, our DFT code's and VASP's mean charges of an element differed by 0.01 e in the median, and by about 0.3 e at most, in perchlorates, where our DFT code's match a calculation with all the electrons."}, "notes": ["A Bader charge is not an oxidation state: in a salt it's usually smaller, and in an alloy it also counts how the atoms share the space.", "Our own script averages the atoms' charges, and gives any maximum of the density on a bond between two like atoms of a non-metal or metalloid to those atoms.", "Electrons between the atoms, as in an electride, count as an atom's unless the density has a maximum there.", "The values leave out spin–orbit coupling."], "structure": {"cell": {"a": 6.687, "b": 4.311, "c": 10.162}, "sites": [["Y", "2a", 0, 0, 0], ["Y", "2b", 0.5, 0, 0.1646], ["Ir", "2a", 0, 0, 0.2873], ["Pt", "2b", 0.5, 0, 0.8768], ["Ga", "4c", 0.1946, 0, 0.7164], ["Ga", "4c", 0.3028, 0, 0.4469]], "relaxed_in": "r²SCAN", "starting_structure": "a calculated one from the Open Quantum Materials Database"}, "values": {"mean_charges_e": {"Y": 1.73, "Ir": -1.71, "Pt": -1.67, "Ga": -0.02}, "mean_basin_volumes_Å3": {"Y": 15.0, "Ir": 24.7, "Pt": 24.5, "Ga": 16.8}}, "ground_state": {"method": "r²SCAN", "program": "our DFT code", "energy_above_hull_meV_per_atom": 14, "magnetic_order": "none"}, "run_times": {"this_property": ["Our DFT code, r²SCAN single point with Bader charges (8 atoms, 600 k-points): 47 s on 4 vCPUs (AMD EPYC)."]}}